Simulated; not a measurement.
{"formula": "Pt2B", "space_group": "Pnnm", "property": "orbital make-up of the electronic states", "method": {"name": "r²SCAN, with Löwdin's projections of the states", "program": "our DFT code", "known_error": "In our tests on 61 crystals, our DFT code and VASP agreed within 0.05 eV on a centre and 1 point on a share nine times in ten, but another choice of orbitals often changes a share by 10 to 60% of itself, and typically moves a centre by 0.1 eV, or by 0.3 for an early metal's d and 0.7 for a metal's p."}, "notes": ["Our DFT code projects the states on free atoms' orbitals, made orthogonal by Löwdin's method, and our own script averages over energy, so counts and shares are approximate.", "A shell's centre is the mean energy of the middle 80% of its filled states, over all its element's atoms, and its marks are the means around their 10% and 90% points. Its count includes its share of the bonds, so a formally empty shell has one too.", "Energies are from the Fermi level, and states are counted down to −12 eV, or −17 for B 2p. A shell may have gaps between its marks, so its centre is a mean and needn't be a level. Weight in a distant band can pull a mark far out, and the centre too.", "Densities of states are of both spins, and are converged to about 5%, except beside narrow peaks and in dips. Those at the Fermi level are averaged over about 0.1 eV, so beside a steep edge they take in its tail.", "The rest of the states lies in shells that aren't named, such as most elements' outer s, or in no orbital, as between the atoms. Most metals' empty p shells aren't projected on, so their neighbours' counts and shares take in part of that weight.", "These states are calculated without spin–orbit coupling, which would split Pt 5d."], "values": {"filled_shells": {"Pt 5d": {"electrons_per_atom": 8.9, "centre_eV": -3.46, "lower_mark_eV": -6.5, "upper_mark_eV": -1.1}, "B 2p": {"electrons_per_atom": 2.5, "centre_eV": -5.14, "lower_mark_eV": -7.4, "upper_mark_eV": -1.4}}, "states_at_the_fermi_level_per_eV_per_atom": 0.2, "mean_states_per_eV_per_atom_in_ranges_from_the_fermi_level": {"−1.5 to 0 eV": 0.78, "−0.3 to 0 eV": 0.25, "0 to 0.3 eV": 0.2, "0 to 1.5 eV": 0.18}, "shares_at_the_fermi_level_percent": {"Pt 5d": 53, "B 2p": 24, "the rest": 22}, "states_at_the_fermi_level_per_eV_per_atom_of_its_element": {"Pt 5d": 0.16, "B 2p": 0.15}}, "structure": {"cell": {"a": 4.25, "b": 5.631, "c": 3.282}, "sites": [["Pt", "4g", 0.2538, 0.3355, 0], ["B", "2a", 0, 0, 0]], "relaxed_in": "r²SCAN", "starting_structure": "a calculated one from the Alexandria database"}, "ground_state": {"method": "r²SCAN", "program": "our DFT code", "energy_above_hull_meV_per_atom": 0, "magnetic_order": "none"}, "notes_on_the_results": {"notes": ["Within 1.5 eV of the Fermi level the density of states, per eV and atom and averaged over about 0.1 eV, is highest (1.63) at the lower end of that range. Within 1.5 eV of the Fermi level it is lowest (0.13) at the upper end of that range."]}, "run_times": {"this_property": ["Our DFT code, r²SCAN single point with density of states (6 atoms, 693 k-points, 3,840-point k-mesh for the density of states): 14 s on 16 vCPUs (AMD EPYC)."]}}